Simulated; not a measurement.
{"formula": "Sr2BiAlO6", "space_group": "P2_1/c", "property": "refractive index and optical absorption", "method": {"name": "r²SCAN by independent particles, moved to HSE06's gap, without excitons, local fields, phonons or spin–orbit coupling", "program": "dft", "known_error": "In our tests on 54 crystals with direct gaps over 1.2 eV, it missed the refractive index measured below the gap by 3% on average, while Abbe numbers were about a quarter too high, and absorption near the edge was often only half the measured."}, "notes": ["If p, d or f levels of Bi form a band edge, spin–orbit coupling mixes them, which can brighten a weak or forbidden transition, though not one that parity forbids.", "The onsets share the error of HSE06's gap. In our tests on 150 semiconductors to which it gave 1 to 4 eV, HSE06 missed the measured gap by 0.3 eV on average, and was up to about 1 eV too narrow in ionic ones.", "The remaining notes are on the crystal's structure and ground state.", "The gap in r²SCAN is typically 20 to 30% too narrow, by our tests."], "structure": {"cell": {"a": 5.636, "b": 5.608, "c": 9.721, "beta": 125.3}, "sites": [["Sr", "4e", 0.2544, 0.0162, 0.751], ["Bi", "2a", 0, 0, 0], ["Al", "2d", 0.5, 0, 0.5], ["O", "4e", 0.2053, 0.0057, 0.2605], ["O", "4e", 0.2669, 0.7176, 0.0288], ["O", "4e", 0.3122, 0.2373, 0.029]], "relaxed_in": "r²SCAN", "starting_structure": "a calculated one from the Alexandria database"}, "values": {"refractive_index_at_long_wavelengths": 2.06, "electronic_permittivity": 4.24, "refractive_index_at_589_nm": 2.16, "refractive_index_at_589_nm_by_polarisation": {"along b": 2.16, "at 5° from c": 2.16, "nearly perpendicular to the bc plane": 2.17}, "birefringence_at_long_wavelengths": 0.018, "birefringence_at_589_nm": 0.018, "abbe_number": null, "onset_of_direct_absorption_at_1_per_μm_eV": 2.89, "onset_above_band_gap_eV": 0.5, "onset_of_direct_absorption_at_10_per_μm_eV": 3.06, "direct_absorption_at_589_nm_per_μm": 0, "efficiency_of_an_ideal_solar_cell_0.5_μm_thick_by_direct_absorption_percent": 5.2}, "ground_state": {"method": "r²SCAN", "program": "dft", "energy_above_hull_meV_per_atom": 21, "magnetic_order": "none"}, "notes_on_the_results": {"notes": ["Every transition is moved up by 0.87 eV, which makes the least direct gap 2.39 eV, as in HSE06. That is also its band gap.", "The transition across r²SCAN's least direct gap, at Γ, is forbidden or nearly so: its Kane energy 2|p|²/m is under 0.01 eV. The first transition at that point whose mean Kane energy is 1 eV or more lies 0.52 eV higher.", "Direct absorption that is under 1 per μm, but can still matter in a thick piece, begins at the least direct gap of 2.39 eV.", "The polarisations' onsets lie close together: their spread, from where one reaches 1 per μm to where all do, is 0.06 eV.", "Up to 9 eV, the mean ε₂, smoothed by 0.1 eV, has peaks of 2.5 at 4.3 eV and 5.0 at 8.6 eV.", "The mean index rises by 0.1190 from 656 to 486 nm, for an Abbe number of 9.8, which doesn't count, since the crystal absorbs at or near those wavelengths.", "Sunlight (AM1.5G) offers 7.7 mA/cm² above the band gap of 2.39 eV, of which a film 500 nm thick on a mirror, with no reflection at its front, absorbs 2.7. With only the radiative loss of a perfect absorber with that gap, a film's efficiency would be 5.2%."]}, "run_times": {"this_property": ["HSE06 single point with band energies (20 atoms, 32 k-points, bands at 1 k-point): 11 s on 16 vCPUs (AMD EPYC).", "r²SCAN single point with independent-particle optics (20 atoms, 72 k-points, 36-point k-mesh for the optics, 151 bands, k·p interpolation between the k-points): 92 s on 4 vCPUs (AMD EPYC).", "r²SCAN single point with independent-particle optics (20 atoms, 72 k-points, 1 k-point for the optics, 48 empty bands): 32 s on 4 vCPUs (AMD EPYC).", "Together these used 11 vCPU-minutes."]}}